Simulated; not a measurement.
{"defect": "a vacancy of O", "place": "0.6 Å into the amorphous SiO₂ from interface 1, strained Si₀.₇₅Ge₀.₂₅(110) under nitrided SiO₂", "stack": "nitrided SiO₂ on strained Si₀.₇₅Ge₀.₂₅(110)", "series": ["the vacancy at site 220 in a stack of nitrided SiO₂ on Si(110), and in stacks of the same bonding, by the channel's share of Ge"], "model": "The clean cell has 235 atoms and is 10.9 × 11.5 Å in the plane. It repeats 19 Å of Si₀.₇₅Ge₀.₂₅ and 13 Å of amorphous SiO₂, with no vacuum. In the plane the Si₀.₇₅Ge₀.₂₅ has r²SCAN's lattice constant of Si (a = 5.444 Å). The alloy has its share of Ge in each plane, at random, but its atoms that bond to the film's anions are all Si, and so are those that bear H. Its band edges are those of a 16-atom cell, which in r²SCAN lay within 0.06 eV (about 10% of the gap) of the mean of six random 64-atom ones. The film is one small, fully bonded network of about 2.3 g/cm³, which stands in for the glass. It has five N atoms near interface 1 and three near interface 2, but its band edges and permittivity are taken as the pure oxide's. The channel's atoms with one, two and three bonds to O or N number 11, 0 and 0 at interface 1, and 10, 0 and 1 at interface 2. The cell has the bonds of a model of nitrided SiO₂ on Si(110). That is one of 48 networks that were annealed by switching bonds under a model of springs, with four H atoms on chosen sorts of site. The learned potential PET-MAD relaxed the lowest, and r²SCAN chose among eight for a low energy, a clean gap, a small field in the channel and a usual density. The cell was aged until 47 anneals and pushes with PET-MAD proposed nothing that r²SCAN put 0.01 eV lower. r²SCAN then relaxed its atoms and its period. A real interface has many local structures, and this is only one.", "method": "Plane-wave PAW DFT in our DFT code, with waves that fade out about a cutoff of 510 eV and end at 561, the one k-point (¼, ¼, ¼) and 0.01 eV of Gaussian smearing. The meta-GGA r²SCAN and the screened hybrid HSE06 each relaxed all the atoms, at a fixed lattice. The learned potential PET-MAD, which knows no charge, relaxed 46 starts near this site and proposed 10 forms. Rough neutral single points, and then the relaxed states' orbitals, suggested which charges could be stable with the Fermi level between about -1.6 and 2.5 eV on HSE06's scale below. No charge past ±4 was tried, nor past ±2 in a cell that differs from the clean one only by an O atom or an added H. r²SCAN relaxed the likeliest forms, and some that were built by rule, with the charge +2, +1 or 0. In each charge that it held, it also relaxed any new form among the lowest two that another learned potential found from those forms and 32 or more distortions. That search had two rounds, whose starts and forms are counted together, repeats included. The second had more and other distortions, and handed up to twice as many forms to r²SCAN. HSE06 relaxed the lowest of them and further starts, with the charge 0. Each charge's lowest state was then solved again, in every functional, with a free spin and a search for lower electronic states. A charge counts only if it stays at the defect. Its periodic images are removed by this study's own solution of Komsa and Pasquarello's model, with a Gaussian charge and a fitted dipole between layers of calculated permittivity, lined up at the far atoms. As a check, HSE06 relaxed each state again in a cell of twice the area, without that search. A layer's band edges are calculated apart, in the same functional on a k-mesh, and lined up by the potential at its inner atoms. They are the bulk material's, and lack a thin layer's confinement, though a monolayer's are those of the lone sheet. A crystal's have r²SCAN's shift from spin–orbit coupling, which nothing else has, and a glass's lie in the tails of its bands. No energy has vibrations or temperature.", "known_errors": "Against 10 measured levels of dangling bonds at Si and SiC under SiO₂, HSE06 was 0.58 eV off on average (28% of the gap). That failed our check, as it did no better between like cases than predicting no change. On Si its +1/0 levels were on average 0.31 eV too low (28%), and its 0/−1 levels 0.13 eV too high (12%). On SiC those of a C adatom over a second-layer C, which may not be the measured centre, were 2.01 eV too high (62%). Against 46 measured levels of main-group defects in bulk crystals, placed in the middle of such stacks' channels, HSE06 gave a value for 43, and was 0.13 eV off on average (7% of the gap). That missed our marks, but beat predicting no change between like cases. Against 24 measured levels of transition metals placed likewise, HSE06 was 0.18 eV off on average (13% of the gap). That passed our check. Against 9 measured levels in insulators, which are less surely assigned, HSE06 gave a value for 7, and was 0.54 eV off on average (8% of the insulator's calculated gap), mostly too low. That missed our marks, but beat predicting no change between like cases. Against 36 measured valence offsets at insulators, HSE06 was 0.73 eV off on average (36% of their size), mostly too low. That missed our marks, but beat predicting no change between like cases. HSE06's isotropic hyperfine couplings were a median of 22% from 9 measured ones. That missed our marks, but beat predicting no change between like cases. A 4×4 k-mesh moved r²SCAN's formation energies of seven defects by up to 0.03 eV (about 1%) in a stack on Si that is 12 Å wide, and a Si vacancy's by 0.18 eV (about 5%) in one of 11 Å. The search for forms had one round unless the method says two, and it can miss a lower one, above all in a glass. After one round, a harder search put some charge over 0.1 eV lower in r²SCAN in 18 of 70 random defects, by 0.55 eV on average (19% of those formation energies) and up to 1.3. After two, a third round did so in 8 of 50 others, by 0.47 eV on average (23% of those formation energies) and up to 1.0. A state with fewer than two unpaired electrons had our DFT code's light search for lower electronic states, and its standard one lowered none of 180 such states. In 139 defects, VASP's r²SCAN levels on the same structures differed by 0.02 eV on average (0.8% of the first layer's HSE06 gap).", "notes": ["Other charges were tried only in r²SCAN, which gave none that HSE06 took up. This cell can't show a shallow level.", "The defect may have further levels in its own layer's wider gap, since a charge whose orbital lies in the bands of Si₀.₇₅Ge₀.₂₅ can't be kept on it here."], "conventions": "Edges, levels and orbitals count from each functional's own valence edge of Si₀.₇₅Ge₀.₂₅, where that layer comes nearest to the defect. A formation energy has the Fermi level there, and exchanges atoms with O₂ molecules. Atoms keep their numbers in the clean stack. The near atoms' places count from the defect's centre, with z across the layers. Each is at its periodic image nearest that, so a bond may cross the cell's edge. An IAO charge is an atom's charge in our DFT code's intrinsic atomic orbitals.", "the_site_in_the_clean_stack_in_HSE06": {"atoms": [{"atom": "O220", "bonds_angstrom": ["Si 1.621", "Si 1.645"], "bond_angles_degrees": [142.4], "iao_charge": -0.91}], "distances_between_its_neighbours_angstrom": [3.09]}, "band_edges_eV": {"HSE06": {"Si₀.₇₅Ge₀.₂₅": {"valence": 0.0, "conduction": 0.9}, "amorphous SiO₂": {"valence": -3.78, "conduction": 3.69}}, "HISS": {"Si₀.₇₅Ge₀.₂₅": {"valence": 0.0, "conduction": 1.16}, "amorphous SiO₂": {"valence": -4.26, "conduction": 4.28}}, "TASK": {"Si₀.₇₅Ge₀.₂₅": {"valence": 0.0, "conduction": 0.82}, "amorphous SiO₂": {"valence": -3.56, "conduction": 4.94}}, "r²SCAN": {"Si₀.₇₅Ge₀.₂₅": {"valence": 0.0, "conduction": 0.55}, "amorphous SiO₂": {"valence": -3.18, "conduction": 3.18}}, "G₀W₀ from HSE06, in the bulk crystal, on HSE06's scale, with no like correction to the defect's levels": {"known_error": "G₀W₀'s edges aren't shown to be better than the hybrids'. It has no vertex terms or vibrations, its gap of Si is 1.41 eV, or 26% over the 1.12 measured at room temperature, and a start from r²SCAN made seven crystals' gaps 6 to 15% narrower.", "Si₀.₇₅Ge₀.₂₅": {"valence": -0.55, "conduction": 0.61}}}, "lowest held charges as the Fermi level rises through the gap of Si₀.₇₅Ge₀.₂₅": {"HSE06": ["0"], "HISS": ["0"], "TASK": ["0"], "r²SCAN": ["0"]}, "charge_states": [{"charge": "0", "formation_energy_eV": {"HSE06": 4.18, "HISS": 4.57, "r²SCAN": 4.35}, "in_HSE06": {"net_spin_moment_mu_B": 0, "atoms": [{"atom": "Si150", "bonds_angstrom": {"O176": 1.625, "N127": 1.753, "N123": 1.792, "Si114": 2.429}, "bond_angles_degrees": [98.5, 106.9, 107.8, 109.5, 115.5, 118.9], "iao_charge": 1.3, "iao_charge_in_the_clean_stack": 1.64}, {"atom": "Si114", "bonds_angstrom": {"Si116": 2.34, "Si120": 2.346, "Si103": 2.358, "Si150": 2.429}, "bond_angles_degrees": [98.6, 99.5, 103.3, 104.6, 107.2, 140.7], "iao_charge": -0.2, "iao_charge_in_the_clean_stack": 0.48}], "distances_across_the_defect_angstrom": {"Si150–Si114": 2.43}, "new_bonds_angstrom": {"Si114–Si150": 2.43}, "largest_move_of_a_host_atom_angstrom": {"within 5 Å": 0.38, "beyond": 0.12}, "included_correction_for_periodic_images_eV": 0.0, "near_atoms_angstrom": {"Si114": [0.6, -0.18, -1.13], "Si150": [0.33, -0.13, 1.29], "O176": [-0.63, -1.35, 1.76], "N127": [-0.27, 1.34, 2.04], "N123": [2.06, -0.28, 1.75], "N126": [-2.5, 1.23, 0.26], "Si143": [-1.34, 2.27, 1.01], "Si116": [1.97, 1.69, -1.37], "O222": [-2.28, -1.88, -0.2], "Si120": [1.97, -2.08, -1.32], "Si153": [-2.11, -1.91, 1.41], "Si103": [-0.69, -0.24, -3.1], "O182": [-0.53, 3.16, -0.09], "O189": [2.87, 1.7, 0.0], "Si142": [2.81, 1.3, 1.56], "Si157": [2.85, -1.81, 1.41], "O231": [3.19, -1.89, -0.18]}}, "change of HSE06's formation energy in a cell of twice the area, eV": 0.0}], "to_add_to_HSE06's_formation_energies_eV": {"with O from amorphous SiO₂ that is in equilibrium with the element Si": -4.29}, "charges_tried_and_not_held": {"r²SCAN": {"+2": "a hole lay in the stack's own filled states, wholly or in part", "+1": "a hole lay in the stack's own filled states, wholly or in part"}}, "agreement_of_the_functionals": {"formation_energies_of_one_sign": "1 of 1"}, "run_times": ["r²SCAN relaxation in our DFT code, 8 runs (234 to 235 atoms): 61 to 381 s each on 16 vCPUs (AMD EPYC, Intel Xeon).", "search of the defect's forms with the learned potential PET-MAD, 2 runs (234 atoms): 281 to 480 s each on 16 vCPUs (AMD EPYC, Intel Xeon).", "r²SCAN single point with a search for lower states in our DFT code, 2 runs (234 to 235 atoms): 123 to 169 s each on 16 vCPUs (AMD EPYC).", "r²SCAN rough single points on the proposed forms in our DFT code, 4 runs (234 atoms): 32 to 133 s each on 16 vCPUs (AMD EPYC, Intel Xeon).", "relaxations with a learned potential, and not DFT, 2 runs (234 atoms): 8 to 11 s each on one shared H100.", "HSE06 relaxation in our DFT code, 2 runs (234 to 235 atoms): 268 to 399 s each on 16 vCPUs (AMD EPYC, Intel Xeon).", "HSE06 single point with a search for lower states in our DFT code (235 atoms): 37 s on one H200.", "HSE06 single point with a search for lower states in our DFT code (234 atoms): 680 s on 32 vCPUs (Intel Xeon).", "HISS single point with a search for lower states in our DFT code (234 atoms): 979 s on 32 vCPUs (AMD EPYC 9755).", "HISS single point with a search for lower states in our DFT code (235 atoms): 57 s on one H200.", "TASK single point with a search for lower states in our DFT code, 2 runs (234 to 235 atoms): 108 to 254 s each on 16 vCPUs (AMD EPYC, Intel Xeon 6975P-C).", "HSE06 relaxation in our DFT code (470 atoms): 32 s on one H200.", "HSE06 relaxation in our DFT code (469 atoms): 33 s on one H100."]}